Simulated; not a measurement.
{"formula": "DyCoC", "space_group": "P4_2/mmc", "property": "surface energy and work function", "of": {"face": "(1 0 0)", "terminations": ["Co2C, with Dy2C at 1.81 Å beneath it as cut", "Dy2C, with Co2C at 1.81 Å beneath it as cut"]}, "method": {"name": "r²SCAN on a slab", "program": "our DFT code", "known_error": "In our r²SCAN tests on four faces of Fe and Ni, work functions were 0.25 to 1.0 eV too low, and Fe's mean surface energy matched measurement; other magnets' are untested."}, "notes": ["The slab was started in the crystal's magnetic order, and no other was tried at the face.", "The surface stress is rough: in our test on one face of a metal, it went from 0.8 to 1.9 N/m with the mesh and the thickness.", "The moments are sizes, for each element's outermost atoms, however deep those lie. Each is within a sphere whose radius is about 0.4 of its atom's shortest bond, so a change in that bond at the face changes the value by that alone.", "The cut breaks 31.9 Dy–Co (3.09 Å), 8.0 Dy–C (2.50 Å), 8.0 Dy–Dy (3.63 Å) and 4.0 Co–C (1.81 Å) bonds per nm², for the two new faces together.", "The slab's two sides differ, so its energy and stress are their means, and any pair of numbers is in the order of the terminations.", "The slab is bare and stoichiometric. A learned potential (PET-OMat) chose its cut and starting positions, from which r²SCAN relaxed it, with its middle held. A reconstruction may have been missed, and no other thickness was tried.", "The remaining notes are on the crystal's structure and ground state.", "Dy is calculated as trivalent, with its 4f electrons held in the core, so their moment and levels are left out. Its PAW file is pslibrary's, regenerated with an added f projector that was set by agreement with VASP.", "r²SCAN can give a metal moments that are too large, or that the real one lacks, and can choose the wrong order."], "structure": {"cell": {"a": 3.626, "c": 6.91}, "sites": [["Dy", "2e", 0, 0, 0.25], ["Co", "2b", 0.5, 0.5, 0], ["C", "2c", 0, 0.5, 0]], "relaxed_in": "r²SCAN", "starting_structure": "a calculated one from the Materials Project", "slab": {"atoms": 72, "thickness_A": 10.9, "surface_cell": {"a": 7.25, "b": 13.82, "gamma": 90.0}}}, "values": {"mean_surface_energy_J_per_m2": 2.18, "work_function_eV": [4.39, 3.41], "mean_tensile_surface_stress_averaged_over_directions_N_per_m": 1.1, "outer_atoms_move_out_from_slab_middle_A": [{"Co": -0.07, "C": -0.04}, {"Dy": -0.08, "C": 0.03}], "moment_within_spheres_of_topmost_atoms_μB": [{"Co": 1.54}, {"Co": {"least": 1.12, "greatest": 1.44}}], "their_moment_within_spheres_in_the_crystal_μB": [{"Co": 1.33}, {"Co": 1.33}]}, "ground_state": {"method": "r²SCAN", "program": "our DFT code", "energy_above_hull_meV_per_atom": 0, "magnetic_order_without_4f_moments": "antiferromagnetic"}, "run_times": {"this_property": ["The learned potential PET-OMat, first guess at the structure, which DFT may not use (24 atoms): 9 s on 4 vCPUs (AMD EPYC).", "The learned potential PET-OMat, screening and relaxations of candidate slabs, 4 runs: from 61 s (at most 96 atoms, 1 face) to 4.9 min (at most 96 atoms, 7 faces) on 16 vCPUs, summing to 10 min.", "Our DFT code, r²SCAN relaxation in a fixed cell, 5 runs (spin-polarised, cell with vacuum): from 2.9 min (48 atoms, 25 k-points, 6 steps) to 14 min (96 atoms, 15 k-points, 9 steps) on 16 vCPUs (Intel Xeon), summing to 31 min.", "Our DFT code, r²SCAN single point, 9 runs (spin-polarised): from 2.5 min (24 atoms, 704 k-points) to 22 min (96 atoms, 35 k-points, cell with vacuum) on 16 vCPUs, summing to 81 min.", "Together these used 33 vCPU-hours.", "These runs were for 5 cuts of its faces together."]}}